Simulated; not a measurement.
{"formula": "Tl2BaGeBr6", "space_group": "P2_1/c", "property": "orbital make-up of the electronic states", "method": {"name": "r²SCAN+rVV10, with Löwdin's projections of the states", "program": "our DFT code", "known_error": "In our tests on 61 crystals, our DFT code and VASP agreed within 0.05 eV on a centre and 1 point on a share nine times in ten, but another choice of orbitals often changes a share by 10 to 60% of itself, and typically moves a centre by 0.1 eV, or by 0.3 for an early metal's d and 0.7 for a metal's p."}, "notes": ["Our DFT code projects the states on free atoms' orbitals, made orthogonal by Löwdin's method, and our own script averages over energy, so counts and shares are approximate.", "A shell's centre is the mean energy of the middle 80% of its filled states, over all its element's atoms, and its marks are the means around their 10% and 90% points. Its count includes its share of the bonds, so a formally empty shell has one too.", "Energies are from the valence-band top, and states are counted down to −17 eV. A shell may have gaps between its marks, so its centre is a mean and needn't be a level. Weight in a distant band can pull a mark far out, and the centre too.", "The shares of the highest filled and the lowest empty state are means over any states that are degenerate with them. Those within 0.3 eV can differ, since a flatter band nearby can outweigh that state.", "The rest of the states lies in shells that aren't named, such as most elements' outer s, or in no orbital, as between the atoms. Most metals' empty p shells aren't projected on, so their neighbours' counts and shares take in part of that weight.", "The empty d shell of Ba is projected on for the shares, and not for the counts.", "The d shell of Ba is wide enough to take in part of the neighbours' states, so its weight in the filled states can be too high.", "These states are calculated without spin–orbit coupling, which would split Ba 5p, Br 4p and Tl 6p.", "The remaining notes are on the crystal's structure and ground state.", "Without spin–orbit coupling, the gap in r²SCAN+rVV10 of a halide of Tl or Pb is typically about 10% too narrow.", "With spin–orbit coupling a gap in r²SCAN+rVV10 is usually too narrow, so it needn't be nearer the real one than the gap without."], "structure": {"cell": {"a": 7.289, "b": 8.404, "c": 13.316, "beta": 123.16}, "sites": [["Tl", "4e", 0.3011, 0.1005, 0.7537], ["Ba", "2a", 0, 0, 0], ["Ge", "2d", 0.5, 0, 0.5], ["Br", "4e", 0.1294, 0.0425, 0.2681], ["Br", "4e", 0.2336, 0.6622, 0.0576], ["Br", "4e", 0.4227, 0.2012, 0.0651]], "relaxed_in": "r²SCAN+rVV10", "starting_structure": "a calculated one from the Alexandria database"}, "values": {"filled_shells": {"Tl 6s": {"electrons_per_atom": 2.0, "centre_eV": -3.62, "lower_mark_eV": -4.7, "upper_mark_eV": -0.6}, "Tl 6p": {"electrons_per_atom": 0.8, "centre_eV": null, "lower_mark_eV": null, "upper_mark_eV": -1.4}, "Ba 5p": {"electrons_per_atom": 6.0, "centre_eV": -11.92, "lower_mark_eV": -12.6, "upper_mark_eV": -11.9}, "Ge 4s": {"electrons_per_atom": 2.0, "centre_eV": -5.84, "lower_mark_eV": -8.4, "upper_mark_eV": -0.1}, "Ge 4p": {"electrons_per_atom": 1.6, "centre_eV": null, "lower_mark_eV": null, "upper_mark_eV": -2.5}, "Br 4p": {"electrons_per_atom": 5.5, "centre_eV": -1.79, "lower_mark_eV": -3.5, "upper_mark_eV": -0.7}}, "shares_within_0.3_eV_of_the_valence_band_top_percent": {"Br 4p": 68, "Ge 4s": 20, "Tl 6s": 6, "Ba 5d": 2, "Tl 6p": 1, "the rest": 2}, "shares_within_0.3_eV_of_the_conduction_band_bottom_percent": {"Ge 4p": 36, "Tl 6p": 30, "Ba 5d": 14, "Br 4p": 8, "Tl 6s": 1, "the rest": 12}, "shares_of_the_highest_filled_state_percent": {"Br 4p": 70, "Ge 4s": 22, "Tl 6s": 3, "Tl 6p": 3, "the rest": 2}, "shares_of_the_lowest_empty_state_percent": {"Tl 6p": 36, "Ge 4p": 30, "Ba 5d": 14, "Br 4p": 3, "the rest": 17}}, "ground_state": {"method": "r²SCAN+rVV10", "program": "our DFT code", "energy_above_hull_meV_per_atom": 69, "magnetic_order": "none"}, "notes_on_the_results": {"notes": ["Part of Tl 6p lies far down, among the s bands, which pull its lower mark down to −14.3 eV, and can pull its centre too, which comes out at −4.15 eV, so neither is given as a value.", "Part of Ge 4p lies far down, among the s bands, which pull its lower mark down to −13.7 eV, and can pull its centre too, which comes out at −4.10 eV, so neither is given as a value.", "The highest energy at which Ba 5p holds most of the states is −11.85 eV, and the next band begins 1.75 eV above that."]}, "run_times": {"this_property": ["Our DFT code, r²SCAN+rVV10 single point with density of states, 2 runs (20 atoms, 36 k-points, 280-point k-mesh for the density of states): 80 s to 2.1 min each on 16 vCPUs (Intel Xeon).", "Of these, the runs added for the analysis of the shells (methods run: r²SCAN+rVV10) used 34 vCPU-minutes.", "Of these, the runs added for the analysis of the band edges (methods run: r²SCAN+rVV10) used 21 vCPU-minutes.", "A calculation may also rest on runs that weren't added for it."]}}